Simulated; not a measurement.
{"formula": "Cu3PSe4", "space_group": "Pmn2_1", "property": "band gap's change with temperature", "method": {"name": "the non-adiabatic theory of Allen, Heine and Cardona, with r²SCAN's electrons and harmonic phonons from displaced atoms in a supercell, and a learned potential's thermal expansion", "program": "VASP 6.6.1, with our DFT code for the Born charges, the electronic permittivity and the expansion's effect on the gap; UPET 0.3.1 for the learned potentials; phonopy 4.13.0 to test the phonons; and our own scripts for the force constants, the longest polar waves, Fröhlich's estimate and the expansion", "known_error": "In our tests on tetrahedral group IV, III–V and II–VI semiconductors, 12 slopes near 300 K were typically 12% off measurement, mostly too gentle, and 15 zero-point shifts 40% off (most against the values in Miglio et al., arXiv:2011.12765), mostly too large in size, but other crystals may err far more: in LiH the method missed nearly all of the gap's measured fall from 0 to 300 K."}, "notes": ["Each shift, and each change of the cell, is from the static crystal, whose atoms are at rest. A band edge's shift is positive upward in energy. The edges' wave vectors are the ground state's, and a real or warm crystal may order its valleys otherwise. Excitons, spin–orbit coupling and the phonons' anharmonicity are left out.", "The thermal expansion is by the quasi-harmonic approximation to first order, in the learned potential PET-OMAD, on a structure that the potential relaxed and DFT didn't. Its strains are put on the cell that is given, and DFT gives their effect on the gap.", "Such potentials' expansions are typically 10 to 20% off measurement, and sometimes far more, and they often err on which axis expands more.", "The phonons were calculated in one supercell, of 64 atoms and with one wave vector for its electrons, and interpolated to a mesh of 10×12×12, with a correction for longer polar waves.", "The real gap of some compounds of Cu widens with warming. If this is such a crystal, even the slope's sign may be wrong. After our tests, and with our DFT code, this method gave PbTe +0.03 meV/K in all and −0.08 at a fixed lattice, against a measured +0.3 to +0.5 (quoted in arXiv:1809.02643).", "Fröhlich's binding, αħω, is what the field of the polar phonons alone would give a carrier at its band edge, and is only for comparison. Its mass is the square of the mean of √m over directions and over the edge's bands, a polar phonon's energy from the edge.", "The gap at 300 K is the ground state's gap plus the shift, so it has that gap's error.", "The remaining notes are on the crystal's structure and ground state.", "r²SCAN puts Cu's and Ag's filled d levels too high, so such a compound's gap is typically 0.6 to 1.1 eV too narrow, and can close."], "caution": "Some of these results are doubtful; see the notes after them.", "structure": {"cell": {"a": 7.675, "b": 6.667, "c": 6.377}, "sites": [["Cu", "2a", 0, 0.1538, 0], ["Cu", "4b", 0.2465, 0.3242, 0.4897], ["P", "2a", 0, 0.8275, 0.4989], ["Se", "2a", 0, 0.1453, 0.6231], ["Se", "2a", 0, 0.8214, 0.1424], ["Se", "4b", 0.2427, 0.6639, 0.6168]], "relaxed_in": "r²SCAN", "starting_structure": "a measured one from the Crystallography Open Database"}, "values": {"slope_at_300_K_meV_per_K": -0.17, "zero_point_shift_meV": -45, "shift_at_300_K_meV": -72, "change_from_0_to_300_K_meV": -27, "band_gap_at_300_K_in_r²SCAN_eV": 0.27, "by_vibrations_at_a_fixed_lattice": {"slope_at_300_K_meV_per_K": -0.07, "zero_point_shift_meV": -26, "shift_at_300_K_meV": -33}, "by_thermal_expansion": {"slope_at_300_K_meV_per_K": -0.11, "zero_point_shift_meV": -19, "shift_at_300_K_meV": -39}, "valence_edge_at_a_fixed_lattice": {"at": "Γ", "slope_at_300_K_meV_per_K": -0.09, "zero_point_shift_meV": 1, "shift_at_300_K_meV": -25}, "conduction_edge_at_a_fixed_lattice": {"at": "Γ", "slope_at_300_K_meV_per_K": -0.16, "zero_point_shift_meV": -25, "shift_at_300_K_meV": -57}, "frohlich_coupling": {"hole": 0.12, "electron": 0.051}, "frohlich_binding_meV": {"hole": 3, "electron": 1}, "frohlich_mass_m_e": {"hole": 0.54, "electron": 0.089}, "mean_electronic_permittivity": 12.5, "mean_static_permittivity": 13.8, "mean_polar_phonon_meV": 26, "mean_phonon_meV": 20, "rms_displacement_along_one_axis_pm": {"P": {"0 K": 4.7, "300 K": 8.6}, "Cu": {"0 K": 5.3, "300 K": 12.6}, "Se": {"0 K": 4.2, "300 K": 9.6}}, "volume_change_in_a_learned_potential_percent": {"0 K": 0.57, "300 K": 1.21}, "axes_change_at_300_K_in_a_learned_potential_percent": {"a": 0.33, "b": 0.25, "c": 0.63}}, "measured": ["Measured: band gap 1.35 eV (optical band gap)."], "ground_state": {"method": "r²SCAN", "program": "our DFT code", "energy_above_hull_meV_per_atom": 0, "band_gap_eV": 0.34, "magnetic_order": "none"}, "notes_on_the_results": {"notes": ["A second learned potential, PET-MAD, gives its own expansion, likewise of a structure that it relaxed, which moves the gap by −20 meV at 0 K and −47 meV at 300 K, with a slope of −0.131 meV/K.", "Halving that mesh moves the shifts at 0 and 300 K by 3 and 2 meV, and the slope by 0.00 meV/K.", "The gap is narrower than any on which the supercell's one wave vector has been tested, so that may screen the vibrations wrongly.", "In VASP's runs for the vibrations, the gap between the wave vectors of the ground state's edges is 0.36 eV before any shift."]}, "run_times": {"this_property": ["Our DFT code, r²SCAN DFPT permittivity and Born charges with their ground state (16 atoms, 120 k-points, 1,200-point k-mesh for the field's response in a reduced basis): 29 min on 16 vCPUs (Intel Xeon).", "Our DFT code, r²SCAN DFPT permittivity and Born charges with their ground state (16 atoms, 490 k-points, 5,184-point k-mesh for the field's response in a reduced basis): 19 min on 32 vCPUs (AMD EPYC).", "The learned potential PET-OMAD, relaxation, and quasi-harmonic phonons in supercells (16-atom unit cell): 2.0 min on 4 vCPUs (Intel Xeon).", "Our DFT code, r²SCAN single point, 7 runs (16 atoms, 120 k-points): 79 to 86 s each on 4 vCPUs (Intel Xeon), summing to 9.6 min.", "Our DFT code, r²SCAN single point with band energies, 7 runs (16 atoms, 72 k-points, bands at 47 k-points): 40 to 56 s each on 16 vCPUs, summing to 5.9 min.", "Our DFT code, r²SCAN single point with band energies, 6 runs (16 atoms, 72 k-points): from 59 s (bands at 4 k-points) to 73 s (bands at 8 k-points) on 4 vCPUs, summing to 6.6 min.", "The learned potential PET-MAD, relaxation, and quasi-harmonic phonons in supercells (16-atom unit cell): 2.9 min on 4 vCPUs (Intel Xeon)."]}}